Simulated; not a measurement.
{"formula": "Au2ScO4", "space_group": "C2/c", "property": "Mössbauer parameters", "of": {"nucleus": "197Au"}, "method": {"name": "r²SCAN", "program": "dft", "known_error": "Those of linear gold(I) were 11 to 38% too small, and those of square-planar gold(III) up to 1.9 mm/s off, most of all where the measured one is near zero. These runs use the DFT code's usual PAW data, as the ground state did."}, "notes": ["The hyperfine field rests on the calculated magnetic order, leaves out its orbital and dipolar parts, which can be as large, and isn't given as a value. It has hardly been tested at this nucleus, and may be several times off.", "Spin–orbit coupling is left out, which can move the gradients at and beside Au. In our tests it moved some heavy elements' by next to nothing, and Bi's in Bi₂Se₃ by over half.", "The gradients are those of the magnetic state, whose order, uneven filling of the orbitals or slight distortion can give a site a gradient or an asymmetry that the structure's symmetry forbids.", "Where the asymmetry is near 1, the signs and Vzz's axis say little.", "The line was fitted to shifts from −1.47 to +2.45 mm/s, so one outside that range may be further off.", "The remaining notes are on the crystal's structure and ground state.", "r²SCAN can choose the wrong magnetic order, or give one to a crystal that really has none."], "caution": "The crystal's structure or ground state is in some doubt; see the notes after the results.", "values": {"sites": {"Au1": {"isomer_shift_mm_per_s": null, "quadrupole_splitting_mm_per_s": -1.8, "Vzz_1e21_V_per_m2": -14.9, "asymmetry": 0.92, "Vzz_axis": "at 38° to its shortest bond (to O)", "contact_hyperfine_field_T": null}, "Au2": {"isomer_shift_mm_per_s": null, "quadrupole_splitting_mm_per_s": -1.34, "Vzz_1e21_V_per_m2": -12.6, "asymmetry": 0.1, "Vzz_axis": "at 30° to its shortest bond (to O)", "contact_hyperfine_field_T": null}}}, "structure": {"cell": {"a": 8.04, "b": 9.795, "c": 5.752, "beta": 132.81}, "sites": [["Au", "4a", 0, 0, 0], ["Au", "4c", 0.25, 0.25, 0], ["Sc", "4e", 0, 0.3741, 0.25], ["O", "8f", 0.1666, 0.4281, 0.0788], ["O", "8f", 0.1848, 0.184, 0.2613]], "relaxed_in": "r²SCAN", "starting_structure": "a guess, made by putting other elements into another crystal's structure, and relaxing or resizing it with learned potentials"}, "ground_state": {"method": "r²SCAN", "program": "dft", "energy_above_hull_meV_per_atom": 131, "magnetic_order": "antiferromagnetic"}, "notes_on_the_results": {"notes": ["The parameters are for atoms at rest. Velocities are for the γ ray of 77.3 keV. The splitting has the sign of eQVzz, for the ground level's tabulated quadrupole moment Q of +547 mb (Stone, IAEA, INDC(NDS)-0833, 2021). A site's number counts its element's sites in the structure's order.", "At Au1 the isomer shift comes out as −1.66 mm/s.", "At Au1 the calculation gives a contact hyperfine field of size 138.3 T.", "At Au2 the isomer shift comes out as +1.24 mm/s.", "At Au2 the calculation gives a contact hyperfine field of zero.", "By Löwdin's projections in the DFT code, Au1's d orbitals hold 9.35 electrons, and dxy + dx²−y² − (dxz + dyz)/2 − dz² is +0.25, with z along the axis of Vzz; Au2's d orbitals hold 9.05 electrons, and dxy + dx²−y² − (dxz + dyz)/2 − dz² is +0.37, with z along the axis of Vzz. These counts move charge from anions to cations, so they compare only between sites with like neighbours, and to about 0.03 electron. A positive imbalance makes Vzz more positive, but uneven p orbitals, which aren't counted, often outweigh it.", "The isomer shift is against a source in Pt, from the density at the nucleus by a straight line that is fitted to the measured shifts of 12 sites. It misses those by nearly a fifth of their range, so the shift isn't given as a value.", "The remaining notes are on the crystal's structure and ground state.", "Without a U, the gap in r²SCAN of a compound with moments on an open d shell can be several times too narrow."]}, "run_times": {"this_property": ["r²SCAN single point with electric field gradients (28 atoms, 126 k-points, spin-polarised): 78 s on 16 vCPUs (Intel Xeon).", "r²SCAN single point (28 atoms, 126 k-points, spin-polarised): 85 s on 16 vCPUs (Intel Xeon).", "Together these used 43 vCPU-minutes."]}}